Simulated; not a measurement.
{"formula": "RaCaMgBi2", "space_group": "Cmc2_1", "property": "electric field gradients and quadrupole couplings", "method": {"name": "r²SCAN+rVV10", "program": "dft", "known_error": "In our tests on 74 crystals, 83 quadrupole couplings of various elements lay typically 10% from the measured ones, and within 25% four times in five, though small ones can be far off."}, "notes": ["The gradients are for atoms at rest. Vzz is the tensor's principal value of largest size. A coupling is the size of eQVzz/h, for the isotope's tabulated quadrupole moment Q (Stone, IAEA, INDC(NDS)-0833, 2021, and for Bi arXiv:2503.19488). A site's number counts its element's sites in the structure's order. The gradients are calculated with harder PAW data than usual, which can change the gradients at elements other than Bi by about a tenth.", "Spin–orbit coupling is left out, which can move the gradients at and beside Bi. In our tests it moved some heavy elements' by next to nothing, and Bi's in Bi₂Se₃ by over half.", "The remaining notes are on the crystal's structure and ground state.", "Nearly all the compounds of Ra from which the hull is built are copies of like elements' compounds, so a missing competing phase is likelier than usual.", "The ground state's two gaps alone don't show whether spin–orbit coupling has inverted the bands.", "Without spin–orbit coupling, the gap in r²SCAN+rVV10 of a compound of Pb, Bi or Po can be far wider than the real one, as it is in PbTe and Bi₂Te₃.", "With spin–orbit coupling a gap in r²SCAN+rVV10 is usually too narrow, unless the bands are inverted, so it needn't be nearer the real one than the gap without."], "values": {"sites": {"Ra": {"Vzz_1e21_V_per_m2": -7.23, "asymmetry": 0.26}, "Ca": {"Vzz_1e21_V_per_m2": 1.17, "asymmetry": 0.25, "isotope": "43Ca", "quadrupole_coupling_size_MHz": 1.16, "highest_NQR_line_MHz": 0.247}, "Mg": {"Vzz_1e21_V_per_m2": 0.84, "asymmetry": 0.77, "isotope": "25Mg", "quadrupole_coupling_size_MHz": 4.04, "highest_NQR_line_MHz": 1.11}, "Bi1": {"Vzz_1e21_V_per_m2": -18.2, "asymmetry": 0.48, "Vzz_axis": "at 85° to its shortest bond (to Mg)", "isotope": "209Bi", "quadrupole_coupling_size_MHz": 186, "highest_NQR_line_MHz": 30.4}, "Bi2": {"Vzz_1e21_V_per_m2": 17.0, "asymmetry": 0.33, "Vzz_axis": "at 25° to its shortest bond (to Mg)", "isotope": "209Bi", "quadrupole_coupling_size_MHz": 173, "highest_NQR_line_MHz": 28.6}}}, "structure": {"cell": {"a": 4.888, "b": 19.38, "c": 7.575}, "sites": [["Ra", "4a", 0, 0.1979, 0], ["Ca", "4a", 0, 0.0191, 0.2872], ["Mg", "4a", 0, 0.4087, 0.1147], ["Bi", "4a", 0, 0.1617, 0.5125], ["Bi", "4a", 0, 0.4427, 0.5047]], "relaxed_in": "r²SCAN+rVV10", "starting_structure": "a guess, made by putting other elements into another crystal's structure, with its cell estimated from like compounds, by learned potentials and a fit to DFT's volumes"}, "ground_state": {"method": "r²SCAN+rVV10", "program": "dft", "energy_above_hull_meV_per_atom": 0, "magnetic_order": "none"}, "notes_on_the_results": {"notes": ["By Löwdin's projections, Bi1's p orbital along the axis of Vzz holds 1.45 electrons, and the two across it 1.43 each on average; Bi2's p orbital along the axis of Vzz holds 1.43 electrons, and the two across it 1.44 each on average. These counts move charge from anions to cations, so they compare only between sites with like neighbours, and to about 0.03 electron. In our tests an imbalance of under 0.2 electron followed the gradient poorly."]}, "run_times": {"this_property": ["r²SCAN+rVV10 single point with electric field gradients (10 atoms, 135 k-points, 800 eV cutoff): 2.5 min on 4 vCPUs (Intel Xeon).", "r²SCAN+rVV10 single point (10 atoms, 135 k-points): 75 s on 4 vCPUs (Intel Xeon).", "Together these used 15 vCPU-minutes."]}}